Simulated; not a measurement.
{"formula": "C14H17NO3S", "space_group": "P2_1", "property": "Bader charges", "method": {"name": "r²SCAN+rVV10, with Bader's analysis of the density", "program": "our DFT code", "known_error": "In our tests on over 100 crystals, our DFT code's and VASP's mean charges of an element differed by 0.01 e in the median, and by about 0.3 e at most, in perchlorates, where our DFT code's match a calculation with all the electrons."}, "notes": ["Sites are numbered by element in the order of the structure's list, and are given only where an element's atoms differ by 0.05 e or more.", "A Bader charge is not an oxidation state: in a salt it's usually smaller, and in an alloy it also counts how the atoms share the space.", "Our own script averages the atoms' charges, and gives any maximum of the density on a bond between two like atoms of a non-metal or metalloid to those atoms.", "The remaining notes are on the crystal's structure and ground state.", "In a crystal of molecules, the gap in r²SCAN+rVV10 was typically 35 to 45% narrower than by G₀W₀ in our tests."], "structure": {"cell": {"a": 5.592, "b": 8.842, "c": 13.007, "beta": 97.5}, "sites": [["C", "2a", 0.0373, 0, 0.227], ["C", "2a", 0.1053, 0.1832, 0.0976], ["C", "2a", 0.1273, 0.66, 0.9538], ["C", "2a", 0.1954, 0.4756, 0.8223], ["C", "2a", 0.1883, 0.1038, 0.1872], ["C", "2a", 0.215, 0.7468, 0.0503], ["C", "2a", 0.2247, 0.0016, 0.8192], ["C", "2a", 0.275, 0.555, 0.9125], ["C", "2a", 0.273, 0.8092, 0.68], ["C", "2a", 0.3226, 0.4583, 0.3721], ["C", "2a", 0.35, 0.9419, 0.7326], ["C", "2a", 0.4013, 0.3252, 0.4214], ["C", "2a", 0.396, 0.75, 0.603], ["C", "2a", 0.4481, 0.5161, 0.2955], ["H", "2a", 0.0379, 0.9633, 0.8124], ["H", "2a", 0.1156, 0.7505, 0.7003], ["H", "2a", 0.1268, 0.334, 0.5132], ["H", "2a", 0.1369, 0.7028, 0.117], ["H", "2a", 0.1611, 0.8654, 0.0425], ["H", "2a", 0.1652, 0.5173, 0.3922], ["H", "2a", 0.2222, 0.2656, 0.0672], ["H", "2a", 0.2262, 0.1249, 0.82], ["H", "2a", 0.2078, 0.1566, 0.4854], ["H", "2a", 0.3136, 0.397, 0.7894], ["H", "2a", 0.3153, 0.9614, 0.8939], ["H", "2a", 0.3693, 0.1218, 0.2261], ["H", "2a", 0.3359, 0.6457, 0.564], ["H", "2a", 0.3824, 0.2692, 0.5726], ["H", "2a", 0.4109, 0.7409, 0.0683], ["H", "2a", 0.3873, 0.6212, 0.258], ["H", "2a", 0.457, 0.5368, 0.9507], ["O", "2a", 0.0166, 0.7545, 0.3343], ["O", "2a", 0.0698, 0.9898, 0.4293], ["O", "2a", 0.4022, 0.8897, 0.3446], ["N", "2a", 0.271, 0.2657, 0.5026], ["S", "2a", 0.1405, 0.8995, 0.3419]], "relaxed_in": "r²SCAN+rVV10", "starting_structure": "a measured one from the Crystallography Open Database"}, "values": {"mean_charges_e": {"C": -0.02, "H": 0.14, "O": -1.41, "N": -1.19, "S": 3.39}, "charges_of_unlike_sites_e": {"C1": -0.2, "C2": -0.05, "C3": -0.01, "C4": -0.03, "C5": -0.03, "C6": -0.02, "C7": -0.01, "C8": -0.04, "C9": -0.04, "C10": -0.03, "C11": 0.0, "C12": 0.24, "C13": -0.02, "C14": -0.04, "H1": 0.03, "H2": 0.06, "H3": 0.5, "H4": 0.04, "H5": 0.04, "H6": 0.1, "H7": 0.04, "H8": 0.04, "H9": 0.53, "H10": 0.1, "H11": 0.01, "H12": 0.1, "H13": 0.09, "H14": 0.51, "H15": 0.01, "H16": 0.07, "H17": 0.04}, "mean_basin_volumes_Å3": {"C": 10.7, "H": 5.8, "O": 17.3, "N": 12.9, "S": 5.1}}, "ground_state": {"method": "r²SCAN+rVV10", "program": "our DFT code", "energy_above_hull_meV_per_atom": 142, "magnetic_order": "none"}, "run_times": {"this_property": ["Our DFT code, r²SCAN+rVV10 single point with Bader charges (72 atoms, 72 k-points): 45 s on 16 vCPUs (AMD EPYC)."]}}